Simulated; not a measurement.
{"formula": "MgIn2O4", "space_group": "Imma", "property": "Seebeck coefficient against doping and temperature", "of": {"carriers": "electrons"}, "method": {"name": "Boltzmann equation at a constant relaxation time, on r²SCAN's bands with spin–orbit coupling", "program": "The DFT code and BoltzTraP2 26.3.1", "known_error": "In our only tests with gaps over 1 eV in r²SCAN, on three oxides and TiCoSb, whose gaps reach 2.2 eV, it fell short of all 14 measured coefficients, typically by a third."}, "notes": ["BoltzTraP2 interpolated the bands from 185 k-points that symmetry leaves distinct, and misses further points near the edges by about 2 meV.", "Each mass is that of one parabolic band with as many electrons and the same conductivity or Seebeck coefficient.", "The values without an axis are for grains of all orientations side by side.", "While one sign of carrier conducts, the coefficient depends on how the relaxation time changes with energy, and not on its length. The second set of values has scattering in proportion to the density of states, which in doped crystals missed measurements by more, nearly always falling short, and sometimes had the wrong sign.", "The highest power factor is sought among the dopings of 10¹⁷ to 10²¹ per cm³ that give the coefficient the carriers' own sign, and leave the Fermi level within 0.5 eV of the gap.", "Doping only moves the Fermi level in the static crystal's bands, which is crude at 10²¹ per cm³. Phonon drag and polarons are left out, and whether the crystal can be so doped or so heated isn't calculated.", "The remaining notes are on the crystal's structure and ground state.", "The gap of an oxide of Zn, Cd, In or tetravalent Sn in r²SCAN is often half the real one."], "caution": "Some of these results are doubtful; see the notes after them.", "structure": {"cell": {"a": 6.241, "b": 6.357, "c": 8.847}, "sites": [["Mg", "4c", 0.25, 0.25, 0.25], ["In", "4a", 0, 0, 0], ["In", "4e", 0, 0.25, 0.6308], ["O", "8h", 0, 0.0241, 0.2428], ["O", "8i", 0.2358, 0.25, 0.0119]], "relaxed_in": "r²SCAN", "starting_structure": "a calculated one from the Materials Project"}, "values": {"net_doping_per_cm3": [1e+18, 1e+19, 1e+20, 1e+21], "seebeck_coefficient_microvolt_per_K": {"300 K": [-314, -136, -36, null], "600 K": [-404, -214, -72, null], "900 K": [-459, -265, -103, null]}, "seebeck_coefficient_with_scattering_by_density_of_states_microvolt_per_K": {"300 K": [-264, -98, -18, null], "600 K": [-352, -166, -39, null], "900 K": [-404, -213, -61, null]}, "seebeck_coefficient_by_axis_microvolt_per_K": {"a": {"300 K": [-313, -136, -36, null], "600 K": [-404, -214, -71, null], "900 K": [-458, -265, -103, null]}, "b": {"300 K": [-314, -136, -37, null], "600 K": [-404, -214, -72, null], "900 K": [-459, -265, -104, null]}, "c": {"300 K": [-313, -136, -36, null], "600 K": [-404, -214, -71, null], "900 K": [-458, -265, -103, null]}}, "conductivity_over_relaxation_time_1e18_per_ohm_m_s": {"300 K": [0.11, 1.1, 9.5, null], "600 K": [0.11, 1.0, 9.3, null], "900 K": [0.1, 1.0, 9.1, null]}, "conductivity_over_relaxation_time_by_axis_1e18_per_ohm_m_s": {"a": {"300 K": [0.11, 1.1, 9.2, null], "600 K": [0.1, 1.0, 9.1, null], "900 K": [0.1, 0.98, 8.9, null]}, "b": {"300 K": [0.11, 1.1, 9.5, null], "600 K": [0.11, 1.1, 9.4, null], "900 K": [0.1, 1.0, 9.2, null]}, "c": {"300 K": [0.11, 1.1, 9.6, null], "600 K": [0.11, 1.1, 9.5, null], "900 K": [0.1, 1.0, 9.3, null]}}, "fermi_level_above_the_conduction_band_bottom_eV": {"300 K": [-0.03, 0.06, 0.29, null], "600 K": [-0.11, 0.02, 0.28, null], "900 K": [-0.22, -0.03, 0.27, null]}, "conductivity_mass_in_electron_masses": {"300 K": [0.25, 0.26, 0.3, null], "600 K": [0.26, 0.27, 0.3, null], "900 K": [0.28, 0.28, 0.31, null]}, "seebeck_mass_in_electron_masses": {"300 K": [0.24, 0.25, 0.26, null], "600 K": [0.25, 0.25, 0.27, null], "900 K": [0.25, 0.26, 0.27, null]}, "highest_power_factor_over_relaxation_time_1e10_W_per_m_K2_s": {"300 K": 2.0, "600 K": 5.6, "900 K": 10}, "doping_at_that_power_factor_per_cm3": {"300 K": 1e+19, "600 K": 3e+19, "900 K": 6e+19}, "seebeck_coefficient_at_that_power_factor_microvolt_per_K": {"300 K": -133, "600 K": -134, "900 K": -134}, "gap_of_these_bands_eV": 2.02}, "ground_state": {"method": "r²SCAN", "program": "dft", "energy_above_hull_meV_per_atom": 33, "magnetic_order": "none"}, "notes_on_the_results": {"notes": ["The bands have a gap of 2.02 eV, against a gap of 2.01 eV without spin–orbit coupling.", "Within 0.3 eV of their bottom, the conduction bands have minima at Γ (one valley).", "A null Seebeck coefficient at one doping is where the Fermi level would lie over 0.5 eV beyond the gap, which wasn't calculated."]}, "run_times": {"this_property": ["r²SCAN+SOC single point with band energies, 3 runs (14 atoms, 4×4×4 k-mesh): from 28 s (bands at 46 k-points) to 55 s (bands at 132 k-points) on 4 vCPUs, summing to 1.9 min.", "BoltzTraP2, band interpolation and Boltzmann transport (14 atoms, 12 bands, 185 irreducible k-points): 6 s on 4 vCPUs (Intel Xeon).", "BoltzTraP2, band interpolation and search for valleys (14 atoms, 12 bands, 185 irreducible k-points): 3 s on 4 vCPUs (Intel Xeon).", "Together these used 8.1 vCPU-minutes."]}}